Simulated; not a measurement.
{"series": "the reactions of one O vacancy (at O213, a vacancy of O) in a stack of amorphous HfO₂ on amorphous In₃GaZn₂O₈, by the reagent", "what_changes": "the reagent", "about": "These values are gathered from the members' own records, and the series may have further members that aren't given here. A pair of members is compared in the methods that have both. The methods disagree on it if two put it in opposite orders, each by more than any stated margin, and it's otherwise too close to tell if one is within that margin. Signs are counted likewise. A percentage is null where the mean size is within the margin. Agreement between methods doesn't show that they're right.", "quantities": [{"quantity": "the barrier from the start, in eV", "methods_and_checks": [{"for": ["H that leaves", "a proton that strips its H"], "about": "Plane-wave PAW DFT, with waves that fade out about a cutoff of 510 eV and end at 561, the one k-point (¼, ¼, ¼) and 0.01 eV of Gaussian smearing. A learned potential proposed each route, and r²SCAN and HSE06 each relaxed its ends and its elastic band, unless a member's note says otherwise. The other hybrids are single points on HSE06's path, and the other functionals on r²SCAN's. Each member has its own lowest route, so the partner atoms can differ, as well as what the series changes. A route has a start and an end. Each is this route's own local minimum, with the reactants or the products side by side, and their lowest form can lie well under it. Against 10 measured activation energies of H₂'s reaction with dangling bonds and of the H's loss, with zero-point terms, HSE06 was 0.35 eV off on average (16% of their size). That missed our marks, but beat predicting no change between like cases. The others' mean misses were: HISS 0.36 eV (17%), r²SCAN 0.39 eV (18%). At the Si and Ge of a channel, its barriers counted from H₂ in the gas were on average 0.33 eV too low (21%), and its energies to free an H atom 0.48 eV too high (18%). Some of the measured barriers count from H₂ dissolved in the oxide, which could move that first error by 0.1 eV (6%) either way. Those are all in Si, SiGe, SiC or SiO₂, and no other material's, passivant's or step's energy was checked."}, {"for": ["H₂"], "about": "Plane-wave PAW DFT, with waves that fade out about a cutoff of 510 eV and end at 561, the one k-point (¼, ¼, ¼) and 0.01 eV of Gaussian smearing. A learned potential proposed each route, and r²SCAN and HSE06 each relaxed its ends and its elastic band, unless a member's note says otherwise. The other hybrids are single points on HSE06's path, and the other functionals on r²SCAN's. Each member has its own lowest route, so the partner atoms can differ, as well as what the series changes. A route has a start and an end. Each is this route's own local minimum, with the reactants or the products side by side, and their lowest form can lie well under it. A site alone was relaxed once from the clean stack's structure, with no search for lower forms. Against 10 measured activation energies of H₂'s reaction with dangling bonds and of the H's loss, with zero-point terms, HSE06 was 0.35 eV off on average (16% of their size). That missed our marks, but beat predicting no change between like cases. The others' mean misses were: HISS 0.36 eV (17%), r²SCAN 0.39 eV (18%). At the Si and Ge of a channel, its barriers counted from H₂ in the gas were on average 0.33 eV too low (21%), and its energies to free an H atom 0.48 eV too high (18%). Some of the measured barriers count from H₂ dissolved in the oxide, which could move that first error by 0.1 eV (6%) either way. Those are all in Si, SiGe, SiC or SiO₂, and no other material's, passivant's or step's energy was checked."}], "members": [{"member": "H that leaves", "note": "The step is H in the O vacancy → the vacancy + H on a nearby anion, in a cell of charge +1. In r²SCAN another route's end, with the products placed otherwise, lies 0.71 eV under this one's, so the barrier from there is that much higher.", "HSE06": 0.88, "HISS": 1.08, "r²SCAN": 0.84}, {"member": "H₂", "note": "The step is the O vacancy + H₂ → 2 H on its cations. The two paths differ in whether In15–O250 changes, so some of the functionals' spread may come from that.", "HSE06": 1.08, "HISS": 1.0, "r²SCAN": 1.17, "r²SCAN+rVV10": 1.19, "RPBE": 1.45}, {"member": "a proton that strips its H", "note": "The step is H in the O vacancy + H on a nearby anion → the vacancy + H₂, in a cell of charge +2. In HSE06 and r²SCAN the end's H₂ is stretched, so it is bound to the site and not free. In HSE06 the end lies under 0.03 eV below the top, and so is hardly a minimum. The two paths differ in whether Zn42–O218 changes, so some of the functionals' spread may come from that.", "HSE06": 2.57, "HISS": 2.74, "r²SCAN": 2.41}], "agreement": {"margin": 0.05, "all methods": {"on_each_member's_sign": {"agree": 3, "disagree": 0}, "on_each_pair's_order": {"agree": 2, "disagree": 1}}, "HISS against HSE06": {"on_each_member's_sign": {"agree": 3, "disagree": 0}, "on_each_pair's_order": {"agree": 2, "disagree": 1}, "mean_difference": 0.0967, "mean_absolute_difference_as_percent_of_the_mean_size": 9.9, "mean_absolute_difference_in_changes_between_members_as_percent_of_their_mean_size": 16.6}, "r²SCAN against HSE06": {"on_each_member's_sign": {"agree": 3, "disagree": 0}, "on_each_pair's_order": {"agree": 3, "disagree": 0}, "mean_difference": -0.0367, "mean_absolute_difference_as_percent_of_the_mean_size": 6.4, "mean_absolute_difference_in_changes_between_members_as_percent_of_their_mean_size": 14.8}}}, {"quantity": "the reverse barrier, in eV", "methods_and_checks": [{"for": ["H that leaves", "a proton that strips its H"], "about": "Plane-wave PAW DFT, with waves that fade out about a cutoff of 510 eV and end at 561, the one k-point (¼, ¼, ¼) and 0.01 eV of Gaussian smearing. A learned potential proposed each route, and r²SCAN and HSE06 each relaxed its ends and its elastic band, unless a member's note says otherwise. The other hybrids are single points on HSE06's path, and the other functionals on r²SCAN's. Each member has its own lowest route, so the partner atoms can differ, as well as what the series changes. A route has a start and an end. Each is this route's own local minimum, with the reactants or the products side by side, and their lowest form can lie well under it. Against 10 measured activation energies of H₂'s reaction with dangling bonds and of the H's loss, with zero-point terms, HSE06 was 0.35 eV off on average (16% of their size). That missed our marks, but beat predicting no change between like cases. The others' mean misses were: HISS 0.36 eV (17%), r²SCAN 0.39 eV (18%). At the Si and Ge of a channel, its barriers counted from H₂ in the gas were on average 0.33 eV too low (21%), and its energies to free an H atom 0.48 eV too high (18%). Some of the measured barriers count from H₂ dissolved in the oxide, which could move that first error by 0.1 eV (6%) either way. Those are all in Si, SiGe, SiC or SiO₂, and no other material's, passivant's or step's energy was checked."}, {"for": ["H₂"], "about": "Plane-wave PAW DFT, with waves that fade out about a cutoff of 510 eV and end at 561, the one k-point (¼, ¼, ¼) and 0.01 eV of Gaussian smearing. A learned potential proposed each route, and r²SCAN and HSE06 each relaxed its ends and its elastic band, unless a member's note says otherwise. The other hybrids are single points on HSE06's path, and the other functionals on r²SCAN's. Each member has its own lowest route, so the partner atoms can differ, as well as what the series changes. A route has a start and an end. Each is this route's own local minimum, with the reactants or the products side by side, and their lowest form can lie well under it. A site alone was relaxed once from the clean stack's structure, with no search for lower forms. Against 10 measured activation energies of H₂'s reaction with dangling bonds and of the H's loss, with zero-point terms, HSE06 was 0.35 eV off on average (16% of their size). That missed our marks, but beat predicting no change between like cases. The others' mean misses were: HISS 0.36 eV (17%), r²SCAN 0.39 eV (18%). At the Si and Ge of a channel, its barriers counted from H₂ in the gas were on average 0.33 eV too low (21%), and its energies to free an H atom 0.48 eV too high (18%). Some of the measured barriers count from H₂ dissolved in the oxide, which could move that first error by 0.1 eV (6%) either way. Those are all in Si, SiGe, SiC or SiO₂, and no other material's, passivant's or step's energy was checked."}], "members": [{"member": "H that leaves", "note": "The step is H in the O vacancy → the vacancy + H on a nearby anion, in a cell of charge +1. In r²SCAN another route's end, with the products placed otherwise, lies 0.71 eV under this one's, so the barrier from there is that much higher.", "HSE06": 0.76, "HISS": 0.78, "r²SCAN": 0.65}, {"member": "H₂", "note": "The step is the O vacancy + H₂ → 2 H on its cations. The two paths differ in whether In15–O250 changes, so some of the functionals' spread may come from that.", "HSE06": 1.53, "HISS": 1.66, "r²SCAN": 1.56, "r²SCAN+rVV10": 1.55, "RPBE": 1.46}, {"member": "a proton that strips its H", "note": "The step is H in the O vacancy + H on a nearby anion → the vacancy + H₂, in a cell of charge +2. In HSE06 and r²SCAN the end's H₂ is stretched, so it is bound to the site and not free. In HSE06 the end lies under 0.03 eV below the top, and so is hardly a minimum. The two paths differ in whether Zn42–O218 changes, so some of the functionals' spread may come from that.", "HSE06": 0.03, "HISS": 0.04, "r²SCAN": 0.04}], "agreement": {"margin": 0.05, "all methods": {"on_each_member's_sign": {"agree": 2, "disagree": 0, "too_close_to_tell": 1}, "on_each_pair's_order": {"agree": 3, "disagree": 0}}, "HISS against HSE06": {"on_each_member's_sign": {"agree": 2, "disagree": 0, "too_close_to_tell": 1}, "on_each_pair's_order": {"agree": 3, "disagree": 0}, "mean_difference": 0.0533, "mean_absolute_difference_as_percent_of_the_mean_size": 6.9, "mean_absolute_difference_in_changes_between_members_as_percent_of_their_mean_size": 8.0}, "r²SCAN against HSE06": {"on_each_member's_sign": {"agree": 2, "disagree": 0, "too_close_to_tell": 1}, "on_each_pair's_order": {"agree": 3, "disagree": 0}, "mean_difference": -0.0233, "mean_absolute_difference_as_percent_of_the_mean_size": 6.5, "mean_absolute_difference_in_changes_between_members_as_percent_of_their_mean_size": 9.3}}}, {"quantity": "the reaction energy, in eV", "methods_and_checks": [{"for": ["H that leaves", "a proton that strips its H"], "about": "Plane-wave PAW DFT, with waves that fade out about a cutoff of 510 eV and end at 561, the one k-point (¼, ¼, ¼) and 0.01 eV of Gaussian smearing. A learned potential proposed each route, and r²SCAN and HSE06 each relaxed its ends and its elastic band, unless a member's note says otherwise. The other hybrids are single points on HSE06's path, and the other functionals on r²SCAN's. Each member has its own lowest route, so the partner atoms can differ, as well as what the series changes. A route has a start and an end. Each is this route's own local minimum, with the reactants or the products side by side, and their lowest form can lie well under it. Against 10 measured activation energies of H₂'s reaction with dangling bonds and of the H's loss, with zero-point terms, HSE06 was 0.35 eV off on average (16% of their size). That missed our marks, but beat predicting no change between like cases. The others' mean misses were: HISS 0.36 eV (17%), r²SCAN 0.39 eV (18%). At the Si and Ge of a channel, its barriers counted from H₂ in the gas were on average 0.33 eV too low (21%), and its energies to free an H atom 0.48 eV too high (18%). Some of the measured barriers count from H₂ dissolved in the oxide, which could move that first error by 0.1 eV (6%) either way. Those are all in Si, SiGe, SiC or SiO₂, and no other material's, passivant's or step's energy was checked."}, {"for": ["H₂"], "about": "Plane-wave PAW DFT, with waves that fade out about a cutoff of 510 eV and end at 561, the one k-point (¼, ¼, ¼) and 0.01 eV of Gaussian smearing. A learned potential proposed each route, and r²SCAN and HSE06 each relaxed its ends and its elastic band, unless a member's note says otherwise. The other hybrids are single points on HSE06's path, and the other functionals on r²SCAN's. Each member has its own lowest route, so the partner atoms can differ, as well as what the series changes. A route has a start and an end. Each is this route's own local minimum, with the reactants or the products side by side, and their lowest form can lie well under it. A site alone was relaxed once from the clean stack's structure, with no search for lower forms. Against 10 measured activation energies of H₂'s reaction with dangling bonds and of the H's loss, with zero-point terms, HSE06 was 0.35 eV off on average (16% of their size). That missed our marks, but beat predicting no change between like cases. The others' mean misses were: HISS 0.36 eV (17%), r²SCAN 0.39 eV (18%). At the Si and Ge of a channel, its barriers counted from H₂ in the gas were on average 0.33 eV too low (21%), and its energies to free an H atom 0.48 eV too high (18%). Some of the measured barriers count from H₂ dissolved in the oxide, which could move that first error by 0.1 eV (6%) either way. Those are all in Si, SiGe, SiC or SiO₂, and no other material's, passivant's or step's energy was checked."}], "members": [{"member": "H that leaves", "note": "The step is H in the O vacancy → the vacancy + H on a nearby anion, in a cell of charge +1. In r²SCAN another route's end, with the products placed otherwise, lies 0.71 eV under this one's, so the barrier from there is that much higher.", "HSE06": 0.13, "HISS": 0.3, "r²SCAN": 0.19}, {"member": "H₂", "note": "The step is the O vacancy + H₂ → 2 H on its cations. The two paths differ in whether In15–O250 changes, so some of the functionals' spread may come from that.", "HSE06": -0.45, "HISS": -0.67, "r²SCAN": -0.39, "r²SCAN+rVV10": -0.36, "RPBE": -0.01}, {"member": "a proton that strips its H", "note": "The step is H in the O vacancy + H on a nearby anion → the vacancy + H₂, in a cell of charge +2. In HSE06 and r²SCAN the end's H₂ is stretched, so it is bound to the site and not free. In HSE06 the end lies under 0.03 eV below the top, and so is hardly a minimum. The two paths differ in whether Zn42–O218 changes, so some of the functionals' spread may come from that.", "HSE06": 2.54, "HISS": 2.7, "r²SCAN": 2.37}], "agreement": {"margin": 0.05, "all methods": {"on_each_member's_sign": {"agree": 2, "disagree": 0, "too_close_to_tell": 1}, "on_each_pair's_order": {"agree": 3, "disagree": 0}}, "HISS against HSE06": {"on_each_member's_sign": {"agree": 3, "disagree": 0}, "on_each_pair's_order": {"agree": 3, "disagree": 0}, "mean_difference": 0.0367, "mean_absolute_difference_as_percent_of_the_mean_size": 17.6, "mean_absolute_difference_in_changes_between_members_as_percent_of_their_mean_size": 13.0}, "r²SCAN against HSE06": {"on_each_member's_sign": {"agree": 3, "disagree": 0}, "on_each_pair's_order": {"agree": 3, "disagree": 0}, "mean_difference": -0.0167, "mean_absolute_difference_as_percent_of_the_mean_size": 9.3, "mean_absolute_difference_in_changes_between_members_as_percent_of_their_mean_size": 7.7}}}]}